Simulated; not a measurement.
{"fragment": "CH3CH(CH3)NCH(O)CHNCH(CH3)CH3", "formula": "C8H16N2O", "face": "Ni(111)", "about": "Part of a network of reactions for the thermal atomic layer deposition of Ni on itself. The slab was cut from the crystal at rev-vdW-DF2's lattice (a = 3.497 Å), and is 6.1 Å thick, with its lowest 50% of atoms held. It's a magnet in rev-vdW-DF2, with up to 0.7 μB on an atom, and the learned potentials that proposed its structures take no spin. In rev-vdW-DF2's tests of this slab with Cl, CO and an adatom, a finer k-mesh than the energies' moved an energy of adsorption by up to 0.01 eV (0.8%), a wider cell (where the site was the same) by 0.007 eV (0.4%), and more held layers by 0.01 eV (0.6%), where the percentages are of those energies' mean size. r²SCAN+rVV10 makes the clean slab a stronger magnet than rev-vdW-DF2 does (0.81 μB an atom against 0.65), and can stand apart on it: counted from CH₄ and H₂, it puts a C atom 0.48 eV higher, against at most 0.13 on the pure metals without spin.", "method": "Plane-wave PAW DFT. rev-vdW-DF2 made the structures and vibrations, from starts that learned potentials proposed, and r²SCAN+rVV10, optB88-vdW and RPBE are single points on those structures. optB88-vdW is close kin to rev-vdW-DF2, so their agreement shows little, and RPBE has no dispersion, so it binds large fragments too weakly. A star marks what is adsorbed. Each fragment is alone in its cell on a clean face, where a film that grows is crowded and rough. Energies are electronic, with no zero-point energy unless they say so. The slab is Ni100, with its lowest 50 atoms held, in a cell of 1.32 nm² by 22.5 Å, with a dipole correction. Its k-mesh is 2×2 shifted for structures and 2×2 shifted for energies, which are extrapolated from a Gaussian smearing of 0.2 eV. Each energy had a search for lower electronic states. rev-vdW-DF2's also tested for a magnet, and the other methods have spin only where it found one. Free molecules and solids were relaxed in rev-vdW-DF2 too, in cells and meshes of their own, and each method has one cutoff for them and the slab. Atoms count as bonded within 1.22 times the sum of their covalent radii plus 0.1 Å, and hollows of different stacking aren't told apart. Wavenumbers are with the slab held still, so by the reduced mass the stretch of a bond to one of its atoms is too low, by up to about half where that atom is much the lighter.", "search": "The learned potential PET-MAD relaxed 112 starts, which were made by docking it at random sites. It then tried 96 changes to the lowest. Another learned potential relaxed 144 more starts. DFT relaxed 4 of the proposed structures.", "known_errors": ["Against 9 binding energies of H, O and small molecules on Ru, Rh and Ir, derived from measurements, the mean absolute error was 0.33 eV (29% of the mean size) in rev-vdW-DF2, 0.49 (43%) in r²SCAN+rVV10, 0.33 (29%) in optB88-vdW and 0.29 (25%) in RPBE. In rev-vdW-DF2, all of them were too strong. RPBE's error is mostly that of NH₃ and two alkanes, which it binds too weakly or not at all. In rev-vdW-DF2, 7 differences between them of over 0.2 eV (0.61 on average) were 25% off, and 100% had the right sign. So rev-vdW-DF2 missed our pass mark (0.2 eV and 25%, with differences under 50% off and 85% right in sign). Trends between faces are barely tested. No measured case had a halogen, a precursor or a large ligand, or was on Mo or a compound.", "A random 75 early fragments were searched again, about three times as hard and from another seed. In rev-vdW-DF2 that found a state over 0.1 eV lower (3% of a mean formation energy) in 6 of them, by at most 0.8 eV. The larger ones among them had had about 50 to 65 starts on PET-MAD, where later ones have 112."], "first_starts_that_became_something_else_on_PET-MAD": {"iPr-dad* + O*": 28, "CH3CH(CH3)NCHC(O)NCH(CH3)CH3* + H*": 19, "CH3CH(CH3)NCHO* + CH3CH(CH3)NCH*": 5, "CH3CH(CH3)NCO* + CH3CH(CH3)NCH* + H*": 2, "others": 2}, "formation_energy_eV": {"reaction": "8 CH4(g) + 2 NH3(g) + H2O(g) → CH3CH(CH3)NCH(O)CHNCH(CH3)CH3* + 12 H2(g)", "rev-vdW-DF2": 6.66, "r²SCAN+rVV10": 7.05, "optB88-vdW": 6.37, "RPBE": 10.83, "range": "4.46 eV, 58% of their mean size (0.68 eV without RPBE)", "signs": "agree"}, "in_rev-vdW-DF2": {"bonded": "N to 1 Ni; O to 2 Ni; N to 2 Ni", "bonds_to_the_slab_Å": {"N11–Ni(s)": [1.99], "O16–Ni(s)": [1.9, 2.09], "N17–Ni(s)": [1.96, 1.98]}, "own_bonds_Å": {"C1–C5": 1.52, "C5–C7": 1.52, "C5–N11": 1.5, "N11–C12": 1.29, "C12–C14": 1.52, "C14–O16": 1.41, "C14–N17": 1.48, "N17–C18": 1.5, "C18–C20": 1.53, "C18–C24": 1.53}, "bader_charge_e": -0.87, "bader_charges_e": {"C1": 0.01, "C5": 0.32, "C7": 0.01, "N11": -1.08, "C12": 0.63, "C14": 0.81, "O16": -1.02, "N17": -0.95, "C18": 0.31, "C20": 0.01, "C24": 0.01}, "work_function_eV": {"clean": 5.34, "with_it": 4.0}, "d_band_centre_of_the_bonded_atoms_when_clean_eV": -1.46, "moment_of_the_cell_μB": {"clean": 64.57, "with_it": 64.3}, "largest_move_of_a_slab_atom_Å": 0.35, "wavenumbers_cm-1": "55 75 77 91 98 110 150 166 183 206 230 239 254 260 269 272 310 353 387 400 416 469 484 509 533 590 701 809 857 863 872 883 883 919 921 925 929 964 1033 1091 1093 1110 1112 1142 1158 1222 1284 1293 1301 1320 1332 1338 1343 1349 1358 1388 1389 1409 1415 1417 1426 1427 1438 1441 1550 2649 2808 2827 2896 2899 2921 2925 2965 2970 2973 2988 2991 2999 3003 3015 3017", "poses_and_their_eV_above_it_on_the_structures_mesh": [["N to 1 Ni; O to 2 Ni; N to 2 Ni", 0.0], ["N to 2 Ni (×2); C to 1 Ni; O to 2 Ni", 0.08], ["N to 2 Ni (×2); C to 1 Ni; O to 1 Ni", 0.14], ["N to 2 Ni (×2); C to 1 Ni; O to 2 Ni", 0.18]], "structure_Å": "C1 0.00 0.00 3.12; H2 -0.57 -0.47 3.93; H3 -0.43 -0.37 2.16; H4 1.04 -0.34 3.17; C5 -0.11 1.51 3.23; H6 0.22 1.78 4.25; C7 -1.53 2.02 3.07; H8 -1.98 1.68 2.11; H9 -2.17 1.61 3.88; H10 -1.59 3.12 3.10; N11 0.84 2.21 2.30; C12 1.66 3.00 2.91; H13 1.55 3.11 4.00; C14 2.80 3.83 2.35; H15 3.30 4.31 3.21; O16 2.27 4.86 1.55; N17 3.80 3.02 1.63; C18 4.80 2.38 2.55; H19 5.51 1.84 1.88; C20 4.19 1.31 3.46; H21 4.99 0.75 3.96; H22 3.59 0.60 2.86; H23 3.55 1.75 4.24; C24 5.65 3.39 3.33; H25 6.03 4.18 2.66; H26 5.09 3.86 4.16; H27 6.51 2.87 3.77; Ni(s) 0.69 1.90 0.34; Ni(s) 1.82 4.05 -0.11; Ni(s) 3.17 6.11 0.13; Ni(s) 3.20 1.89 0.12; Ni(s) 4.48 3.97 0.06"}, "run_times": ["a search for a fragment's poses with the learned potential PET-MAD (127 atoms): 1,290 s on 16 vCPUs (AMD EPYC).", "relaxations with a learned potential, and not DFT (127 atoms): 23 s on one shared H100.", "rev-vdW-DF2 relaxation of a slab, 5 runs (100 to 127 atoms): 535 to 1,870 s each on 16 vCPUs (AMD EPYC, Intel Xeon).", "rev-vdW-DF2 single point on a slab, with a search for lower electronic states, 4 runs (100 to 127 atoms): 260 to 875 s each on 16 vCPUs (AMD EPYC, Intel Xeon).", "r²SCAN+rVV10 single point on a slab, with a search for lower electronic states, 2 runs (100 to 127 atoms): 543 to 1,053 s each on 16 vCPUs (AMD EPYC).", "optB88-vdW single point on a slab, with a search for lower electronic states, 2 runs (100 to 127 atoms): 272 to 636 s each on 16 vCPUs (AMD EPYC, Intel Xeon).", "RPBE single point on a slab, with a search for lower electronic states, 2 runs (100 to 127 atoms): 229 to 260 s each on 16 vCPUs (AMD EPYC).", "rev-vdW-DF2 force constants of an adsorbate by finite differences in the DFT code, 5 runs (127 atoms): 1,796 to 2,605 s each on 16 vCPUs (AMD EPYC, Intel Xeon)."]}